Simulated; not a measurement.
{"material": "amorphous In₄₈Hf₂₄Sn₁₆W₁₂ oxide", "family": "amorphous oxide semiconductors", "design": {"base": "In", "second": "Sn", "second_percent": 16, "third": "W", "third_percent": 12, "fourth": "Hf", "fourth_percent": 24}, "nominal_atomic_percent": {"Hf": 8.33, "In": 16.67, "O": 65.28, "Sn": 5.56, "W": 4.17}, "method": "One cell of this glass, which learned potentials quenched from the melt and DFT then relaxed. One cell's values scatter about the glass's. Springs kept the hot anions from pairing. So fast a quench leaves more disorder than a real glass has, and the composition may really crystallise or unmix. VASP then calculated the cells in r²SCAN+rVV10 at one k-point, without spin. A cell counts as relaxed if no force is over 0.15 eV/Å. A learned potential proposes how the ions follow a strain or a field, and directions in which it slides are pinned. That can leave one cell's modulus a fifth too high. The moduli are Voigt's averages, an upper bound. Neighbours are counted within 1.32 times the cation's usual distance to its three nearest anions, and their means are over the cations. The mean bond length averages each kind of bond's median. The formation energy is from the elements' crystals and molecules, whose runs had their own cutoff and k-meshes, with no correction. The electrons' responses are plain r²SCAN's. The spectrum is of independent electrons on a finer mesh, with the empty bands raised by HSE06's shift. Tauc's line is fitted where α is 30,000 to 200,000 per cm, and no gap is given where it ends well below the cells' lowest transitions. The index is at 633 nm, from ε∞ in a finite field, with that spectrum's dispersion.", "check_against_measurements": {"summary": "Against measurements on dense films and bulk glasses of oxides and oxynitrides, this method's mean error, and its root-mean-square error in a change, were: density 1% low and 5% (45 cases); Young's modulus 18% low and 21% (29 cases); index 1% high and 3% (34 cases); dielectric constant κ 3% low and 37% (76 cases); Tauc gap 13% low and 23% (31 cases, and 1 with no value). Over amorphous materials of all sorts, they were 1% high and 2% for 50 bond lengths, and 1% high and 13% for 53 coordination numbers. No formation energy or thermal conductivity was compared.", "properties": {"density": {"bar": "met", "least_change_taken_as_resolved": "12%"}, "Young's modulus": {"bar": "missed, with an error in a change of 21% (23% among films), against a bar of 11% and 64% for predicting no change", "least_change_taken_as_resolved": "26%"}, "refractive index": {"bar": "missed, with an error in a change of 4.1% among films, against a bar of 3.5% and 19% for predicting no change", "least_change_taken_as_resolved": "7%"}, "dielectric constant κ": {"bar": "missed, with an error in a change of 37% (45% among films), against a bar of 15% and 90% for predicting no change", "least_change_taken_as_resolved": "57%"}, "mean bond length": {"bar": "missed, with an error in a change of 2.7% among films, against a bar of 2% and 22% for predicting no change", "least_change_taken_as_resolved": "4%"}, "mean coordination number": {"bar": "missed, with an error in a change of 13% (15% among films), against a bar of 10% and 69% for predicting no change", "least_change_taken_as_resolved": "17%"}}}, "atoms_in_the_cell": {"Hf": 9, "In": 16, "O": 64, "Sn": 5, "W": 4}, "density_g_per_cm3": 7.659, "youngs_modulus_gpa": 103.192, "mean_coordination": 5.941, "mean_bond_length_angstrom": 2.099, "formation_energy_ev_per_atom": -2.375, "static_dielectric_constant": 18.336, "refractive_index": 2.104, "tauc_gap_ev": 3.586, "bulk_modulus_gpa": 109.207, "shear_modulus_gpa": 38.433, "electronic_dielectric_constant": 4.238, "hse06_gap_between_levels_at_gamma_ev": 3.504, "failures": [], "structure_from_the_learned_potential": {"cubic_cell_side_angstrom": 10.823, "positions_angstrom": {"Hf": [[0.613, 10.467, 3.149], [10.796, 4.037, 1.011], [3.263, 2.081, 2.127], [0.24, 3.405, 4.648], [9.243, 7.52, 2.649], [2.901, 1.552, 5.286], [3.182, 7.157, 8.62], [3.005, 4.07, 10.474], [0.324, 5.601, 8.478]], "In": [[3.733, 10.554, 8.608], [6.011, 10.134, 5.799], [0.561, 6.73, 5.47], [5.947, 2.661, 5.014], [0.861, 7.779, 0.635], [0.341, 9.464, 8.434], [5.308, 6.482, 5.373], [8.325, 4.912, 5.537], [8.519, 2.007, 3.015], [8.787, 8.127, 6.454], [6.531, 2.693, 0.437], [5.919, 8.115, 10.607], [7.436, 0.047, 8.701], [6.599, 5.356, 2.695], [6.607, 5.636, 8.287], [8.477, 6.323, 10.669]], "O": [[6.111, 9.3, 3.752], [1.087, 4.851, 10.305], [7.965, 0.976, 1.295], [7.201, 6.895, 1.385], [8.371, 9.357, 2.292], [0.028, 1.788, 6.069], [1.317, 9.483, 10.319], [10.526, 7.555, 7.446], [10.373, 5.015, 6.018], [9.388, 3.29, 10.818], [9.229, 10.115, 9.596], [7.283, 6.691, 6.368], [1.613, 10.521, 4.875], [4.455, 2.988, 0.628], [1.614, 2.66, 0.726], [7.527, 4.027, 7.333], [0.412, 0.86, 9.074], [9.486, 8.238, 0.467], [3.176, 0.893, 10.168], [6.339, 4.664, 4.772], [4.742, 6.391, 3.18], [2.014, 5.889, 7.271], [9.229, 5.542, 8.94], [7.899, 9.96, 6.606], [3.788, 5.811, 10.015], [4.178, 10.808, 5.166], [3.234, 9.211, 3.357], [1.844, 3.284, 6.106], [3.012, 4.344, 2.181], [9.737, 0.459, 4.025], [3.636, 5.159, 4.991], [2.736, 3.453, 8.595], [0.282, 8.607, 2.554], [1.191, 5.174, 3.899], [10.255, 10.268, 6.605], [10.18, 6.01, 1.356], [4.67, 5.844, 7.475], [7.192, 7.353, 9.254], [4.753, 8.342, 6.02], [10.401, 0.138, 1.144], [9.797, 7.881, 4.649], [4.789, 0.575, 2.049], [4.22, 2.339, 3.85], [4.438, 2.707, 6.418], [6.924, 3.316, 2.382], [5.607, 10.772, 7.79], [2.537, 0.878, 7.214], [10.26, 3.227, 2.75], [1.67, 2.15, 3.731], [6.993, 9.932, 10.699], [8.983, 2.884, 4.932], [2.374, 8.949, 7.475], [1.335, 7.148, 9.464], [4.714, 8.597, 1.291], [2.076, 0.336, 1.928], [2.309, 6.869, 1.916], [10.617, 3.552, 8.295], [4.337, 8.592, 9.312], [2.301, 7.388, 4.729], [7.26, 1.04, 4.998], [7.256, 1.945, 9.526], [8.661, 1.561, 7.463], [7.089, 4.557, 10.128], [8.398, 5.94, 3.617]], "Sn": [[1.337, 0.599, 0.03], [2.95, 9.128, 5.484], [8.608, 3.371, 8.93], [1.166, 2.193, 7.829], [3.382, 4.371, 6.822]], "W": [[2.886, 5.812, 3.229], [9.23, 0.791, 5.937], [8.713, 10.145, 0.672], [4.764, 9.704, 2.656]]}}, "structure_relaxed_by_dft": {"cubic_cell_side_angstrom": 10.792, "positions_angstrom": {"Hf": [[0.623, 10.463, 3.137], [10.766, 4.033, 1.026], [3.274, 2.054, 2.069], [0.23, 3.367, 4.644], [9.22, 7.512, 2.645], [2.881, 1.513, 5.246], [3.207, 7.145, 8.54], [3.008, 4.095, 10.444], [0.346, 5.589, 8.454]], "In": [[3.714, 10.543, 8.628], [5.963, 10.07, 5.822], [0.562, 6.687, 5.459], [5.919, 2.66, 4.941], [0.872, 7.765, 0.623], [0.34, 9.447, 8.394], [5.3, 6.479, 5.345], [8.3, 4.915, 5.518], [8.488, 1.985, 2.995], [8.782, 8.135, 6.447], [6.533, 2.699, 0.436], [5.898, 8.079, 10.583], [7.391, 0.057, 8.687], [6.581, 5.348, 2.671], [6.597, 5.635, 8.26], [8.461, 6.317, 10.633]], "O": [[6.081, 9.174, 3.802], [1.104, 4.869, 10.312], [7.914, 1.001, 1.268], [7.193, 6.905, 1.39], [8.34, 9.356, 2.302], [0.02, 1.767, 6.066], [1.32, 9.47, 10.281], [10.501, 7.507, 7.439], [10.346, 4.971, 6.007], [9.355, 3.288, 10.792], [9.205, 10.108, 9.576], [7.268, 6.704, 6.342], [1.604, 10.489, 4.879], [4.461, 2.995, 0.612], [1.596, 2.656, 0.736], [7.515, 4.03, 7.311], [0.419, 0.854, 9.036], [9.457, 8.241, 0.468], [3.166, 0.93, 10.184], [6.326, 4.664, 4.753], [4.728, 6.391, 3.166], [2.016, 5.859, 7.22], [9.214, 5.524, 8.909], [7.854, 9.952, 6.619], [3.824, 5.809, 9.96], [4.183, 10.75, 5.073], [3.181, 9.176, 3.332], [1.849, 3.249, 6.057], [2.999, 4.321, 2.131], [9.703, 0.462, 4.024], [3.639, 5.111, 4.946], [2.713, 3.466, 8.564], [0.286, 8.599, 2.547], [1.19, 5.117, 3.88], [10.196, 10.199, 6.568], [10.149, 6.007, 1.358], [4.665, 5.814, 7.43], [7.184, 7.359, 9.212], [4.688, 8.295, 6.098], [10.367, 0.17, 1.17], [9.779, 7.856, 4.636], [4.815, 0.562, 2.075], [4.17, 2.346, 3.822], [4.447, 2.675, 6.389], [6.884, 3.298, 2.404], [5.565, 10.759, 7.777], [2.558, 0.86, 7.197], [10.204, 3.217, 2.752], [1.617, 2.08, 3.708], [6.956, 9.906, 10.668], [8.935, 2.845, 4.937], [2.335, 8.911, 7.448], [1.37, 7.131, 9.42], [4.707, 8.579, 1.302], [2.097, 0.318, 1.909], [2.296, 6.842, 1.905], [10.609, 3.537, 8.293], [4.319, 8.587, 9.294], [2.303, 7.334, 4.705], [7.229, 1.009, 4.998], [7.225, 1.963, 9.475], [8.663, 1.58, 7.459], [7.064, 4.571, 10.119], [8.384, 5.916, 3.594]], "Sn": [[1.311, 0.611, 0.036], [2.918, 9.083, 5.469], [8.603, 3.358, 8.888], [1.171, 2.176, 7.79], [3.392, 4.332, 6.783]], "W": [[2.881, 5.778, 3.217], [9.154, 0.793, 5.915], [8.675, 10.127, 0.666], [4.75, 9.658, 2.695]]}}, "run_times": ["melt and quench on the learned potential PET-MAD-S 1.6 (with VASP's single points, to correct its pressure), 6 runs (98 to 103 atoms): 2,753 to 8,317 s each on 16 vCPUs (AMD EPYC).", "r²SCAN+rVV10 relaxation in VASP, 6 runs (98 to 103 atoms): 723 to 5,369 s each on 16 vCPUs (AMD EPYC, Intel Xeon).", "r²SCAN response to a field in VASP, 4 runs (98 to 103 atoms): 1,080 to 2,722 s each on 16 vCPUs (AMD EPYC, Intel Xeon).", "r²SCAN+rVV10 force constants in VASP, 4 runs (98 to 103 atoms): 865 to 1,079 s each on 16 vCPUs (AMD EPYC).", "r²SCAN+rVV10 elastic constants in VASP, 6 runs (98 to 103 atoms): 1,151 to 2,389 s each on 16 vCPUs (AMD EPYC, Intel Xeon).", "HSE06 levels in VASP, 4 runs (98 to 103 atoms): 258 to 331 s each on 16 vCPUs (AMD EPYC, Intel Xeon).", "r²SCAN optical spectrum in VASP, 4 runs (98 to 103 atoms): 1,848 to 3,591 s each on 16 vCPUs (AMD EPYC, Intel Xeon)."]}